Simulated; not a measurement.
{"formula": "Gd2SiO5", "space_group": "P2_1/c", "property": "surface energy and band edges", "of": {"face": "(1 0 -1)", "termination": "O, with 2 O at 0.37 Å beneath it as cut"}, "method": {"name": "r²SCAN on a slab, with HSE06 for the band edges that are marked so", "program": "dft", "known_error": "Magnets with a gap are untested, and on ten faces of other crystals ionisation energies were on average 0.8 eV too low in r²SCAN and 0.4 eV off in HSE06, and up to 1.7 and 1.1 too low."}, "notes": ["The slab was started in the crystal's magnetic order, and no other was tried at the face.", "The band edges are the crystal's own, and leave out the face's states in the gap.", "The moments are sizes, for each element's outermost atoms, however deep those lie. Each is within a sphere whose radius is about 0.4 of its atom's shortest bond, so a change in that bond at the face changes the value by that alone.", "The cut breaks 14.8 Gd–O (2.30 to 2.55 Å) bonds per nm², for the two new faces together.", "The slab's atoms weren't shaken in DFT, so any distortion that orders the orbitals at the face may have been missed. In our tests with a U on six faces whose ions have a choice of orbitals, shaking lowered two surface energies, by 12 and 23%.", "The slab is bare and stoichiometric. A learned potential (PET-OMat, with Tb for Gd) chose its cut and starting positions, from which r²SCAN relaxed it, with its middle held. A reconstruction may have been missed.", "The remaining notes are on the crystal's structure and ground state.", "The gap in r²SCAN is typically 20 to 30% too narrow, by our tests.", "r²SCAN can choose the wrong magnetic order, or give one to a crystal that really has none."], "caution": "The crystal's structure or ground state is in some doubt; see the notes after the results.", "values": {"surface_energy_J_per_m2": 0.88, "ionisation_energy_eV": 6.75, "electron_affinity_eV": 1.99, "ionisation_energy_hse06_eV": 7.52, "electron_affinity_hse06_eV": 1.02, "gap_at_face_eV": 4.13, "filled_surface_states_above_valence_top_eV": 0.36, "empty_surface_states_below_conduction_bottom_eV": 0.27, "tensile_surface_stress_averaged_over_directions_N_per_m": 1.8, "outer_atoms_move_out_from_slab_middle_A": {"O": -0.04}, "moment_within_spheres_of_topmost_atoms_μB": {"Gd": 6.84}, "their_moment_within_spheres_in_the_crystal_μB": {"Gd": 6.86}}, "structure": {"cell": {"a": 9.137, "b": 7.047, "c": 6.748, "beta": 107.44}, "sites": [["Gd", "4e", 0.0257, 0.1246, 0.2338], ["Gd", "4e", 0.3858, 0.1464, 0.0831], ["Si", "4e", 0.2979, 0.5867, 0.039], ["O", "4e", 0.1152, 0.637, 0.9925], ["O", "4e", 0.1165, 0.1203, 0.9479], ["O", "4e", 0.2949, 0.0695, 0.356], ["O", "4e", 0.3666, 0.0427, 0.7452], ["O", "4e", 0.404, 0.7313, 0.5494]], "relaxed_in": "r²SCAN", "starting_structure": "a calculated one from the Materials Project", "slab": {"atoms": 96, "thickness_A": 18.4, "surface_cell": {"a": 7.05, "b": 9.59, "gamma": 90.0}}}, "ground_state": {"method": "r²SCAN", "program": "dft", "energy_above_hull_meV_per_atom": 0, "magnetic_order": "antiferromagnetic", "kind_of_order_is_decided_in_this_method": false}, "notes_on_the_results": {"notes": ["The remaining notes are on the crystal's structure and ground state.", "The magnetic order is undecided, since the lowest states are too close to rank with confidence.", "The gap depends on the order: in r²SCAN and on the same k-points, another state, with a net moment of 3.5 μB per formula unit, has a gap that is 0.08 eV narrower."]}, "run_times": {"this_property": ["The learned potential PET-OMat, first guess at the structure, which DFT may not use (32 atoms): 14 s on 4 vCPUs (AMD EPYC).", "The learned potential PET-OMat, screening and relaxations of candidate slabs, 4 runs: from 2.6 min (at most 96 atoms, 1 face) to 15 min (at most 96 atoms, 12 faces) on 16 vCPUs, summing to 28 min.", "r²SCAN relaxation in a fixed cell, 6 runs (spin-polarised, cell with vacuum): from 13 min (64 atoms, 9 k-points, 7 steps) to 39 min (96 atoms, 6 k-points, 8 steps) on 16 vCPUs, summing to 2.3 h.", "r²SCAN single point, 12 runs (spin-polarised): from 45 s (32 atoms, 36 k-points) to 10 min (96 atoms, 9 k-points, cell with vacuum) on 16 vCPUs, summing to 41 min.", "r²SCAN single point with band energies, 5 runs (spin-polarised): from 31 s (32 atoms, 3×3×3 k-mesh, bands at 1 k-point) to 35 min (96 atoms, 9 k-points, bands at 17 k-points, cell with vacuum) on 16 vCPUs, summing to 83 min.", "HSE06 single point with band energies (32 atoms, 18 k-points, bands at 1 k-point, spin-polarised): 6.3 min on 16 vCPUs (AMD EPYC).", "HSE06 single point, unfinished (64 atoms, 4 k-points, spin-polarised, cell with vacuum): 5.0 h on 16 vCPUs (AMD EPYC).", "HSE06 single point, 2 runs (64 atoms, 4 k-points, spin-polarised, cell with vacuum): 42 to 50 min each on 32 vCPUs (AMD EPYC).", "Together these used 208 vCPU-hours.", "These runs were for 3 cuts of its faces together."]}}